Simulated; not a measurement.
{"fragment": "CH3CH(CH3)NC(CH3)O", "formula": "C5H10NO", "face": "Cu(111)", "about": "Part of a network of reactions for the thermal atomic layer deposition of Cu on itself. The slab was cut from the crystal at rev-vdW-DF2's lattice (a = 3.608 Å), and is 6.2 Å thick, with its lowest 50% of atoms held. In rev-vdW-DF2's tests of this slab with Cl, CO and an adatom, a finer k-mesh than the energies' moved an energy of adsorption by up to 0.02 eV (1.4%), a wider cell (where the site was the same) by 0.03 eV (2.2%), and more held layers by 0.04 eV (3.0%), where the percentages are of those energies' mean size.", "method": "Plane-wave PAW DFT. rev-vdW-DF2 made the structures and vibrations, from starts that learned potentials proposed, and r²SCAN+rVV10, optB88-vdW and RPBE are single points on those structures. optB88-vdW is close kin to rev-vdW-DF2, so their agreement shows little, and RPBE has no dispersion, so it binds large fragments too weakly. A star marks what is adsorbed. Each fragment is alone in its cell on a clean face, where a film that grows is crowded and rough. Energies are electronic, with no zero-point energy unless they say so. The slab is Cu64, with its lowest 32 atoms held, in a cell of 0.90 nm² by 25 Å, with a dipole correction. Its k-mesh is 2×2 shifted for structures and 4×4 shifted for energies, which are extrapolated from a Gaussian smearing of 0.2 eV. Each energy had a search for lower electronic states. rev-vdW-DF2's also tested for a magnet, and the other methods have spin only where it found one. Free molecules and solids were relaxed in rev-vdW-DF2 too, in cells and meshes of their own, and each method has one cutoff for them and the slab. Atoms count as bonded within 1.22 times the sum of their covalent radii plus 0.1 Å, and hollows of different stacking aren't told apart. Wavenumbers are with the slab held still, so by the reduced mass the stretch of a bond to one of its atoms is too low, by up to about half where that atom is much the lighter.", "search": "The learned potential PET-MAD relaxed 112 starts, which were made by docking it at random sites. It then tried 96 changes to the lowest. Another learned potential relaxed 144 more starts. DFT relaxed 5 of the proposed structures.", "known_errors": ["Against 9 binding energies of H, O and small molecules on Ru, Rh and Ir, derived from measurements, the mean absolute error was 0.33 eV (29% of the mean size) in rev-vdW-DF2, 0.49 (43%) in r²SCAN+rVV10, 0.33 (29%) in optB88-vdW and 0.29 (25%) in RPBE. In rev-vdW-DF2, all of them were too strong. RPBE's error is mostly that of NH₃ and two alkanes, which it binds too weakly or not at all. In rev-vdW-DF2, 7 differences between them of over 0.2 eV (0.61 on average) were 25% off, and 100% had the right sign. So rev-vdW-DF2 missed our pass mark (0.2 eV and 25%, with differences under 50% off and 85% right in sign). Trends between faces are barely tested. No measured case had a halogen, a precursor or a large ligand, or was on Mo or a compound.", "A random 75 early fragments were searched again, about three times as hard and from another seed. In rev-vdW-DF2 that found a state over 0.1 eV lower (3% of a mean formation energy) in 6 of them, by at most 0.8 eV. The larger ones among them had had about 50 to 65 starts on PET-MAD, where later ones have 112."], "first_starts_that_became_something_else_on_PET-MAD": {"CH3C(CH3)NC(CH3)O* + H*": 1}, "formation_energy_eV": {"reaction": "5 CH4(g) + H2O(g) + NH3(g) → CH3CH(CH3)NC(CH3)O* + 7.5 H2(g)", "rev-vdW-DF2": 3.75, "r²SCAN+rVV10": 3.97, "optB88-vdW": 3.54, "RPBE": 6.0, "range": "2.46 eV, 57% of their mean size (0.43 eV without RPBE)", "signs": "agree"}, "in_rev-vdW-DF2": {"bonded": "O to 2 Cu; N to 1 Cu", "bonds_to_the_slab_Å": {"O6–Cu(s)": [2.11, 2.12], "N7–Cu(s)": [2.03]}, "own_bonds_Å": {"C1–C5": 1.51, "C5–O6": 1.31, "C5–N7": 1.31, "N7–C8": 1.47, "C8–C10": 1.53, "C8–C14": 1.53}, "bader_charge_e": -0.57, "bader_charges_e": {"C1": 0.02, "C5": 1.27, "O6": -1.16, "N7": -1.14, "C8": 0.36, "C10": 0.01, "C14": 0.01}, "work_function_eV": {"clean": 5.02, "with_it": 3.75}, "d_band_centre_of_the_bonded_atoms_when_clean_eV": -2.44, "largest_move_of_a_slab_atom_Å": 0.23, "wavenumbers_cm-1": "36 58 59 68 111 133 145 176 195 240 247 273 333 442 460 546 563 568 801 879 883 921 971 1008 1020 1109 1114 1155 1291 1301 1329 1334 1345 1352 1402 1415 1418 1429 1432 1438 1518 2852 2856 2940 2954 2966 2975 3009 3010 3012 3060", "poses_and_their_eV_above_it_on_the_structures_mesh": [["O to 2 Cu; N to 1 Cu", 0.0], ["O to 1 Cu; N to 1 Cu", 0.02], ["O to 2 Cu; N to 1 Cu", 0.05]], "structure_Å": "C1 0.00 0.00 4.01; H2 -0.89 -0.34 4.56; H3 0.89 -0.36 4.55; H4 0.01 1.09 3.99; C5 -0.02 -0.50 2.58; O6 -0.03 0.45 1.68; N7 -0.02 -1.76 2.23; C8 -0.01 -2.81 3.26; H9 -0.02 -2.32 4.25; C10 1.26 -3.64 3.18; H11 2.16 -3.01 3.22; H12 1.30 -4.22 2.24; H13 1.30 -4.37 4.01; C14 -1.27 -3.68 3.18; H15 -1.29 -4.40 4.01; H16 -1.28 -4.25 2.24; H17 -2.18 -3.07 3.21; Cu(s) -1.33 0.28 0.02; Cu(s) 1.26 0.29 0.02; Cu(s) -0.03 -2.04 0.21"}, "run_times": ["a search for a fragment's poses with the learned potential PET-MAD (81 atoms): 797 s on 16 vCPUs (AMD EPYC).", "relaxations with a learned potential, and not DFT (81 atoms): 30 s on one shared H100.", "rev-vdW-DF2 relaxation of a slab, 6 runs (64 to 81 atoms): 33 to 599 s each on 16 vCPUs (AMD EPYC, Intel Xeon).", "rev-vdW-DF2 single point on a slab, with a search for lower electronic states, 4 runs (64 to 81 atoms): 22 to 702 s each on 16 vCPUs (AMD EPYC, Intel Xeon).", "r²SCAN+rVV10 single point on a slab, with a search for lower electronic states, 2 runs (64 to 81 atoms): 210 to 279 s each on 16 vCPUs (AMD EPYC, Intel Xeon).", "optB88-vdW single point on a slab, with a search for lower electronic states, 2 runs (64 to 81 atoms): 73 to 113 s each on 16 vCPUs (AMD EPYC, Intel Xeon).", "RPBE single point on a slab, with a search for lower electronic states, 2 runs (64 to 81 atoms): 50 to 80 s each on 16 vCPUs (AMD EPYC).", "rev-vdW-DF2 force constants of an adsorbate by finite differences in the DFT code, 3 runs (81 atoms): 584 to 761 s each on 16 vCPUs (Intel Xeon)."]}